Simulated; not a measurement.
{"formula": "Tl2MnNp2Se6", "space_group": "C2/m", "property": "altermagnetism and spin splitting", "method": {"name": "r²SCAN+rVV10", "program": "dft", "known_error": "Its classing of a given order agreed with a second analysis for all 137 antiferromagnets in our tests, so it is as sure as the calculated order and structure."}, "notes": ["These values belong to the calculated collinear order, which may well not be the real one, and another order would have others.", "The values leave out spin–orbit coupling.", "The remaining notes are on the crystal's structure and ground state.", "A partly filled 5f shell has several states in r²SCAN, and a calculation can end in one that is up to 0.1 eV per atom above the lowest, with another gap and another ranking of the magnetic orders.", "The moments on neptunium are the spins alone, without the orbital moment, which opposes the spin and is usually as large or larger. The real moments on neptunium, and their order, may be quite different, or they may vanish.", "r²SCAN puts the filled 5f levels of neptunium too high and the empty ones too low, so the real gap may be much wider than r²SCAN's.", "r²SCAN+rVV10 can choose the wrong magnetic order, or give one to a crystal that really has none."], "caution": "The crystal's structure or ground state is in some doubt; see the notes after the results.", "structure": {"cell": {"a": 7.016, "b": 12.117, "c": 8.056, "beta": 106.96}, "sites": [["Tl", "4g", 0, 0.168, 0], ["Mn", "2c", 0, 0, 0.5], ["Np", "4h", 0, 0.3332, 0.5], ["Se", "4i", 0.2555, 0, 0.301], ["Se", "8j", 0.2326, 0.1641, 0.7032]], "relaxed_in": "r²SCAN+rVV10", "starting_structure": "a calculated one from the Alexandria database"}, "values": {"is_altermagnet": false, "largest_spin_moment_within_a_sphere_μB": 4.41}, "ground_state": {"method": "r²SCAN+rVV10", "program": "dft", "energy_above_hull_meV_per_atom": 52, "magnetic_order": "antiferromagnetic"}, "notes_on_the_results": {"notes": ["In the calculated order, spins are opposed in 1/3 of the Mn–Np pairs at 4.04 Å and in 2/3 of the Np–Np pairs at 4.04 Å. The real crystal's pattern can be another.", "It isn't an altermagnet, since a translation takes one spin's atoms to the other's, which makes the two spins' bands the same at every k-point. None of the orders that were searched is one.", "The remaining notes are on the crystal's structure and ground state.", "The ground state's band edges weren't searched for again with spin–orbit coupling, so its gap with that may be too wide."]}}